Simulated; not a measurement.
{"formula": "RbK2TlCl4", "space_group": "P2/m", "property": "electric field gradients and quadrupole couplings", "method": {"name": "r²SCAN+rVV10", "program": "dft", "known_error": "In our tests on 74 crystals, 83 quadrupole couplings of various elements lay typically 10% from the measured ones, and within 25% four times in five, though small ones can be far off."}, "notes": ["The gradients are for atoms at rest. Vzz is the tensor's principal value of largest size. A coupling is the size of eQVzz/h, for the isotope's tabulated quadrupole moment Q (Stone, IAEA, INDC(NDS)-0833, 2021). A site's number counts its element's sites in the structure's order.", "Spin–orbit coupling is left out, which can move the gradients at and beside Tl. In our tests it moved some heavy elements' by next to nothing, and Bi's in Bi₂Se₃ by over half.", "We haven't compared a gradient at Tl with measurement, so the known error doesn't cover it.", "The remaining notes are on the crystal's structure and ground state.", "Without spin–orbit coupling, the gap in r²SCAN+rVV10 of a halide of Tl or Pb is typically about 10% too narrow.", "With spin–orbit coupling a gap in r²SCAN+rVV10 is usually too narrow, so it needn't be nearer the real one than the gap without."], "caution": "Some of these results are doubtful; see the notes after them.", "structure": {"cell": {"a": 7.736, "b": 4.471, "c": 7.815, "beta": 109.26}, "sites": [["Rb", "1a", 0, 0, 0], ["K", "1f", 0, 0.5, 0.5], ["K", "1g", 0.5, 0, 0.5], ["Tl", "1e", 0.5, 0.5, 0], ["Cl", "2m", 0.2483, 0, 0.7388], ["Cl", "2n", 0.2565, 0.5, 0.2623]], "relaxed_in": "r²SCAN+rVV10", "starting_structure": "a calculated one from the Alexandria database"}, "values": {"sites": {"Rb": {"Vzz_1e21_V_per_m2": -0.94, "asymmetry": 0.48, "isotope": "87Rb", "quadrupole_coupling_size_MHz": 3.03, "highest_NQR_line_MHz": 1.57}, "K1": {"Vzz_1e21_V_per_m2": 0.28, "asymmetry": 0.58, "isotope": "39K", "quadrupole_coupling_size_MHz": 0.415, "highest_NQR_line_MHz": 0.219}, "K2": {"Vzz_1e21_V_per_m2": 0.21, "asymmetry": 0.87, "isotope": "39K", "quadrupole_coupling_size_MHz": 0.303, "highest_NQR_line_MHz": 0.17}, "Tl": {"Vzz_1e21_V_per_m2": -1.71, "asymmetry": 0.01}, "Cl1": {"Vzz_1e21_V_per_m2": -1.45, "asymmetry": 0.2, "Vzz_axis": "along its bonds to K and Rb", "isotope": "35Cl", "quadrupole_coupling_size_MHz": 2.87, "highest_NQR_line_MHz": 1.44}, "Cl2": {"Vzz_1e21_V_per_m2": 1.5, "asymmetry": 0.0, "Vzz_axis": "along its bonds to K and Tl", "isotope": "35Cl", "quadrupole_coupling_size_MHz": 2.96, "highest_NQR_line_MHz": 1.48}}}, "ground_state": {"method": "r²SCAN+rVV10", "program": "dft", "energy_above_hull_meV_per_atom": 12, "magnetic_order": "none"}, "notes_on_the_results": {"notes": ["By Löwdin's projections, Cl1's p orbital along the axis of Vzz holds 1.93 electrons, and the two across it 1.88 each on average; Cl2's p orbital along the axis of Vzz holds 1.88 electrons, and the two across it 1.93 each on average. These counts move charge from anions to cations, so they compare only between sites with like neighbours, and to about 0.03 electron. In our tests an imbalance of under 0.2 electron followed the gradient poorly.", "Where the asymmetry is near 1, Vzz's sign and axis say little."]}, "run_times": {"this_property": ["r²SCAN+rVV10 single point with electric field gradients (8 atoms, 144 k-points): 30 s on 4 vCPUs (Intel Xeon).", "r²SCAN+rVV10 single point (8 atoms, 144 k-points): 37 s on 4 vCPUs (Intel Xeon).", "Together these used 4.5 vCPU-minutes."]}}